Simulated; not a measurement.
{"formula": "Sr4YZn5", "space_group": "P4/mmm", "property": "optical response and colour of a metal", "method": {"name": "r²SCAN", "program": "dft", "known_error": "In our tests on 21 metals, its reflectance near 633 nm missed the measured one by 4 percentage points in the median, but by 19 to 28 in copper, TiN and AuAl₂, and in an earlier test by 38 in VN."}, "notes": ["The spectrum is that of independent particles, without local fields or spin–orbit coupling. The free electrons' damping isn't calculated, but taken as 0.1 eV. The transitions between bands are smeared by 0.1 eV, and their lifetimes, which would smooth peaks and dips, are left out.", "A reflectance is a flat surface's at normal incidence, and the colour is that of its mirror reflection in daylight. They and ε are means over polarisations. The film is free-standing and has that mean ε, and the sunlight is AM1.5G. The sphere is far smaller than the wavelength, and a value for a range is a mean over photon energy.", "The lowest plasmon is taken as the first energy at which ε₁ rises through zero with an ε₂ under 2, or under 5 if that zero is sharp. The strongest peak of energy loss can lie far higher. Over 8 eV ε₁ often grazes zero, so the plasmon can be many eV wide, and another zero could have counted. Its energy hasn't been tested against measurement."], "values": {"unscreened_plasma_energy_of_free_electrons_eV": 4.23, "least_unscreened_plasma_energy_over_polarisations_eV": 3.37, "polarisation_of_plasmon_and_onset": "across c", "lowest_plasmon_eV": 10.83, "interband_onset_eV": null, "reflectance_percent": {"450 nm": 56, "550 nm": 54, "633 nm": 56, "650 nm": 56}, "permittivity_at_633_nm": {"ε1": -5.4, "ε2": 12}, "interband_ε2": {"0.5 eV": 73, "0.75 eV": 46, "1 eV": 21, "1.25 eV": 14, "1.5 eV": 12, "2 eV": 11, "3 eV": 5.8, "5 eV": 4.7}, "plasmonic_quality_−ε1/ε2_at_633_nm": 0.46, "colour_CIELAB": {"L*": 79, "a*": 1, "b*": -1, "C*": 1}, "sunlight_absorbed_by_an_opaque_piece_percent": 35, "daylight_through_a_10_nm_film_percent": 37, "width_of_hyperbolic_range_eV": 0.0, "absorption_of_a_small_sphere_in_water_um2_per_um3": {"400 to 700 nm": 31, "700 to 1350 nm": 7.4}, "mean_interband_ε2_from_800_to_2500_nm": 30}, "structure": {"cell": {"a": 3.801, "c": 19.165}, "sites": [["Sr", "2g", 0, 0, 0.19], ["Sr", "2g", 0, 0, 0.3967], ["Y", "1a", 0, 0, 0], ["Zn", "1d", 0.5, 0.5, 0.5], ["Zn", "2h", 0.5, 0.5, 0.0787], ["Zn", "2h", 0.5, 0.5, 0.2946]], "relaxed_in": "r²SCAN", "starting_structure": "a calculated one from the Alexandria database"}, "ground_state": {"method": "r²SCAN", "program": "dft", "energy_above_hull_meV_per_atom": 66, "magnetic_order": "none"}, "notes_on_the_results": {"notes": ["The free electrons' plasma energy is 4.23 eV (4.6 across c and 3.4 along c). The plasmon is given for light polarised across c, where the crystal conducts best. With the transitions between bands, the lowest plasmon lies at 10.83 eV, where that polarisation's ε₁ rises through zero and ε₂, with the free electrons' part, is 0.55.", "For light polarised across c, the ε₂ of the transitions between bands is already over 1 at 0.3 eV, the lowest energy that is looked at, so no onset is given. A clear window, in which it stays under 1 just above the plasmon, is looked for only where the plasmon lies under 5 eV.", "At 633 nm, depending on the polarisation, it reflects 57% across c and 55% along c, a contrast of 3 points by the unrounded values.", "The absorption of a small sphere of it in water has no strong, clear peak between 0.5 and 5 eV, but rises to 101 μm² per μm³ by 5 eV. The sphere's plasmon needs ε₁ near −3.5 and a small ε₂.", "From 3.54 eV to 3.69 eV, ε₁ is negative for one polarisation and positive for another. But to count as hyperbolic it has to be larger in size than ε₂ in both, and no such range is 0.05 eV wide. Within that stretch it comes nearest at 3.60 eV, where ε is −2.1 + 4.5i across c and 0.23 + 4.7i along c."]}, "run_times": {"this_property": ["r²SCAN single point with independent-particle optics (10 atoms, 256 k-points, 128-point k-mesh for the optics, 162 bands, k·p interpolation between the k-points): 61 s on 4 vCPUs (AMD EPYC)."]}}